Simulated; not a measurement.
{"material": "amorphous SiO₂/largely crystalline HfO₂ with an oxide layer of 75% Po and 25% La", "family": "dipole layers between amorphous silica and largely crystalline hafnia", "design": {"dopant": "La", "codopant": "Po", "share": 75}, "added_cations_1e14_per_cm2": {"La": 1.81, "Po": 5.44}, "method": "Learned potentials made this structure. NEP89 quenched the two films, and PET-MAD relaxed them, and then, with every mass set to 25 u, melted the middle of the stack at 5000 K, held it at 3200 K for 4.5 ps, cooled it to 1400 K in 9 ps and then to 100 K, and relaxed it. r²SCAN at 500 eV (PAW, Γ point, dipole correction) then relaxed it for up to 12 steps, towards 0.12 eV/Å. Atoms tagged 0 stayed where the potentials put them, and those tagged 2 moved as one body. The undoped stacks' and crystalline oxides' values were calculated beforehand in the DFT code, with the same PAW files. A threshold shift is the vacuum step of a blank, which is the same stack with a layer of HfO₂, less this stack's.", "check_against_measurements": "This method missed its check: for six elements, differences between mean shifts were 0.32 V off, where 0.25 was allowed and predicting no change gives 0.44. That supports a large change's direction, and not its size. The other quantities are unchecked. No measured shift was compared for Po.", "limits": "There is no silicon channel, gate metal or fixed charge, and the layer was put at the interface by hand. The potentials have no explicit long-range electrostatics. PET-MAD's energies favour large dipoles more than r²SCAN's do, so it probably exaggerates differences between layers. The slab's free faces can set its gap. The melt's height is fixed by an assumed volume for each oxide, which the added thickness mostly repeats.", "note": "This is one small glass. Its step scatters from glass to glass by 0.6 to 1.2 V, depending on the layer, so only the mean of many is a prediction. A state's shares are as the DFT code divides it among the atoms, and another division would give other shares.", "zero_of_the_shifts": "The blank only adds HfO₂ to HfO₂, which should shift nothing, yet its vacuum step lies 0.26 ± 0.05 V from that of the stack with no layer, for an unknown cause. So the zero of these shifts is unsure by about that much, and those from the blank were mostly more negative than the measured ones.", "threshold_shift_of_all_cells_V": {"mean": -0.697, "standard_error": 0.066, "cells": 127, "mean_from_the_stack_with_no_layer": -0.438}, "r2SCAN": {"vacuum_step_hafnia_less_silica_eV": -0.871, "slab_gap_eV": 2.829, "highest_filled_state_shares": {"O": 0.94, "Si": 0.0, "Hf": 0.06, "Po": 0.0, "La": 0.0}, "lowest_empty_state_shares": {"O": 0.47, "Si": 0.0, "Hf": 0.08, "Po": 0.45, "La": 0.0}, "threshold_shift_V": -0.406, "largest_force_left_eV_per_angstrom": 0.152, "dopants": {"La": {"effective_coordination_number": 5.28, "oxygen_bond_angstrom": 2.448, "share_of_its_oxygens_on_Si": 0.64, "share_of_its_oxygens_on_Hf": 0.64}, "Po": {"effective_coordination_number": 3.52, "oxygen_bond_angstrom": 2.06, "share_of_its_oxygens_on_Si": 0.53, "share_of_its_oxygens_on_Hf": 0.32}}, "Si_O_Si_bridges": 39, "oxygens_on_one_Si": 19, "O_O_bonds": 0}, "structure_from_the_learned_potentials": {"cell_angstrom": [10.5, 10.5, 30.0], "elements": "O O O O O O Si O Si Si Si O O O O O Si Si Si O O O O O O Si Si Si O O O Si O O O O Si O O O O Si O O O O Si Si O O Si Si O O Si O O O O O Si Si Si Si O O O Si O O O Si O O Hf O O Hf Hf Hf O O O Hf O O O O Hf O O O Hf O O Hf O O O O Hf O Hf O O Hf O O O O O O Hf Hf Hf O Hf Hf O O O Hf Hf O Hf O O O Hf O Hf O O O O O O O O Hf Hf O O Hf O Po O O O Po Po O La Po O O O O O Po O O Po La O O O", "tags": "01000110010010111010110110011101111010000110111101110000110000011010101022221112112112212212212122211122122221112211111112221112121121212122221111111111111111111111111", "positions_angstrom": [[2.609, 7.785, 8.395], [9.048, 5.91, 12.055], [5.663, 5.964, 8.612], [4.306, 8.141, 6.446], [8.296, 1.01, 6.283], [3.256, 5.46, 12.005], [7.734, 0.346, 11.379], [8.242, 5.737, 7.607], [5.286, 4.387, 8.545], [3.184, 2.602, 14.781], [10.488, 8.053, 6.56], [6.395, 3.799, 7.536], [0.799, 1.476, 13.689], [2.153, 3.563, 5.826], [5.485, 3.76, 10.02], [1.145, 7.574, 15.049], [2.281, 4.227, 11.566], [8.825, 5.439, 6.12], [1.19, 8.107, 9.462], [3.838, 4.085, 7.883], [2.894, 2.779, 11.846], [2.324, 8.093, 10.836], [0.274, 1.742, 6.116], [1.383, 9.918, 16.167], [6.282, 7.195, 15.738], [6.728, 1.001, 6.613], [0.624, 3.317, 6.361], [1.978, 8.948, 14.949], [7.968, 6.718, 9.834], [9.315, 0.254, 10.977], [6.477, 1.127, 8.241], [5.757, 0.229, 9.375], [0.941, 9.778, 9.802], [4.694, 3.265, 15.014], [6.401, 0.536, 15.836], [6.797, 8.0, 7.63], [0.497, 3.66, 9.505], [1.538, 8.068, 6.042], [9.853, 0.628, 8.311], [2.889, 5.972, 6.371], [6.051, 10.086, 6.189], [5.984, 3.525, 13.974], [0.465, 2.082, 10.071], [4.785, 4.361, 5.466], [8.119, 7.323, 14.121], [1.887, 4.357, 9.994], [7.607, 1.636, 15.761], [10.403, 0.533, 9.794], [9.567, 6.902, 5.822], [9.716, 4.598, 9.88], [9.375, 6.091, 10.466], [7.212, 6.151, 14.85], [9.976, 4.324, 5.791], [4.895, 9.647, 8.511], [7.15, 6.618, 8.424], [6.222, 2.207, 5.629], [4.921, 1.219, 10.396], [4.702, 8.11, 12.595], [7.487, 4.775, 5.357], [0.604, 3.731, 7.915], [3.409, 4.463, 6.349], [5.507, 8.925, 7.192], [6.265, 3.812, 5.916], [5.772, 2.511, 11.022], [7.258, 2.63, 14.452], [0.049, 7.833, 8.212], [3.512, 8.799, 15.554], [2.859, 7.511, 6.811], [8.045, 5.169, 15.773], [9.984, 9.557, 6.211], [7.333, 10.304, 12.827], [9.77, 0.587, 6.704], [8.86, 3.584, 22.629], [1.867, 8.835, 22.636], [7.11, 10.249, 23.114], [3.61, 1.189, 24.643], [5.592, 0.602, 19.297], [1.761, 0.613, 20.005], [1.769, 3.719, 20.464], [5.362, 2.336, 24.217], [8.728, 0.462, 19.423], [3.182, 0.372, 18.227], [3.615, 8.88, 24.594], [8.904, 2.051, 20.524], [9.742, 7.506, 20.053], [1.863, 6.113, 22.826], [7.113, 6.44, 24.638], [0.115, 10.134, 21.04], [7.111, 4.999, 23.112], [1.862, 3.585, 22.631], [10.228, 5.582, 17.979], [5.365, 3.582, 22.63], [3.611, 10.248, 23.117], [2.117, 4.188, 18.534], [8.861, 8.833, 22.632], [6.353, 7.174, 17.794], [0.113, 6.439, 24.64], [5.36, 0.862, 22.828], [7.112, 1.19, 24.638], [7.071, 2.159, 21.186], [0.614, 1.308, 16.491], [2.638, 2.071, 16.208], [8.861, 2.336, 24.214], [3.613, 3.631, 24.588], [7.099, 8.185, 19.379], [1.864, 7.584, 24.218], [1.862, 0.863, 22.828], [0.111, 1.191, 24.641], [3.614, 6.438, 24.639], [4.111, 7.502, 20.459], [7.781, 5.782, 18.316], [3.421, 4.958, 20.992], [0.112, 10.25, 23.116], [3.612, 4.999, 23.112], [3.009, 9.065, 17.567], [7.361, 2.651, 17.043], [5.366, 9.207, 20.172], [5.187, 1.793, 20.814], [7.119, 5.374, 20.954], [0.695, 1.13, 18.353], [5.273, 3.342, 19.461], [5.363, 7.585, 24.214], [1.862, 2.336, 24.216], [0.111, 8.881, 24.592], [8.813, 9.251, 20.42], [1.894, 9.488, 13.45], [10.385, 5.53, 14.546], [8.862, 0.86, 22.826], [5.246, 5.171, 20.143], [5.36, 8.833, 22.629], [8.72, 4.172, 17.326], [7.013, 9.912, 21.142], [5.363, 6.111, 22.824], [0.204, 5.028, 20.957], [7.109, 8.882, 24.588], [0.484, 2.2, 20.71], [7.112, 3.633, 24.59], [1.906, 9.109, 19.401], [0.109, 3.632, 24.587], [0.112, 5.0, 23.113], [8.862, 7.585, 24.217], [8.863, 6.112, 22.826], [9.156, 1.148, 15.797], [8.952, 5.697, 20.035], [2.116, 3.771, 14.364], [2.069, 7.323, 20.318], [7.293, 1.919, 11.08], [0.777, 4.358, 12.194], [5.493, 3.06, 12.511], [10.093, 7.139, 13.404], [1.455, 5.35, 17.031], [0.17, 7.1, 10.45], [5.841, 9.285, 14.236], [4.034, 7.111, 11.016], [0.012, 3.422, 16.362], [3.082, 2.182, 20.391], [6.875, 9.97, 10.264], [5.059, 5.876, 18.352], [2.256, 7.038, 18.138], [0.054, 3.541, 13.91], [3.813, 10.366, 21.029], [3.553, 1.242, 13.893], [2.209, 0.799, 12.401], [4.855, 1.871, 17.516], [4.902, 8.676, 18.096], [6.31, 5.132, 13.927], [8.905, 3.641, 19.321]]}, "structure_after_r2SCAN": {"cell_angstrom": [10.5, 10.5, 30.0], "elements": "O O O O O O Si O Si Si Si O O O O O Si Si Si O O O O O O Si Si Si O O O Si O O O O Si O O O O Si O O O O Si Si O O Si Si O O Si O O O O O Si Si Si Si O O O Si O O O Si O O Hf O O Hf Hf Hf O O O Hf O O O O Hf O O O Hf O O Hf O O O O Hf O Hf O O Hf O O O O O O Hf Hf Hf O Hf Hf O O O Hf Hf O Hf O O O Hf O Hf O O O O O O O O Hf Hf O O Hf O Po O O O Po Po O La Po O O O O O Po O O Po La O O O", "tags": "01000110010010111010110110011101111010000110111101110000110000011010101022221112112112212212212122211122122221112211111112221112121121212122221111111111111111111111111", "positions_angstrom": [[2.609, 7.785, 8.395], [9.081, 5.854, 12.088], [5.663, 5.964, 8.612], [4.306, 8.141, 6.446], [8.296, 1.01, 6.283], [3.674, 5.587, 11.604], [7.781, 0.343, 11.344], [8.242, 5.737, 7.607], [5.286, 4.387, 8.545], [3.344, 2.695, 14.781], [10.488, 8.053, 6.56], [6.395, 3.799, 7.536], [0.877, 1.671, 13.513], [2.153, 3.563, 5.826], [5.521, 3.735, 9.994], [1.338, 7.664, 14.808], [2.439, 4.522, 11.503], [8.825, 5.439, 6.12], [1.169, 8.116, 9.472], [3.838, 4.085, 7.883], [2.892, 3.032, 11.869], [2.263, 8.025, 10.841], [0.274, 1.742, 6.116], [1.482, 9.948, 16.076], [6.352, 7.213, 15.684], [6.728, 1.001, 6.613], [0.624, 3.317, 6.361], [2.128, 9.062, 14.82], [7.935, 6.683, 9.855], [9.355, 0.233, 10.941], [6.477, 1.127, 8.241], [5.774, 0.23, 9.378], [0.991, 9.805, 9.766], [4.866, 3.323, 15.014], [6.513, 0.582, 15.771], [6.797, 8.0, 7.63], [0.517, 3.675, 9.506], [1.538, 8.068, 6.042], [9.853, 0.628, 8.311], [2.889, 5.972, 6.371], [6.051, 10.086, 6.189], [6.131, 3.57, 13.941], [0.517, 2.093, 10.072], [4.785, 4.361, 5.466], [8.237, 7.372, 14.097], [1.85, 4.453, 9.987], [7.743, 1.655, 15.696], [10.441, 0.543, 9.778], [9.567, 6.902, 5.822], [9.726, 4.577, 9.926], [9.352, 6.076, 10.498], [7.317, 6.198, 14.8], [9.976, 4.324, 5.791], [4.895, 9.647, 8.511], [7.15, 6.618, 8.424], [6.222, 2.207, 5.629], [4.95, 1.215, 10.425], [4.722, 8.334, 12.465], [7.487, 4.775, 5.357], [0.604, 3.731, 7.915], [3.409, 4.463, 6.349], [5.507, 8.925, 7.192], [6.265, 3.812, 5.916], [5.839, 2.518, 11.01], [7.414, 2.678, 14.398], [0.049, 7.833, 8.212], [3.648, 8.915, 15.466], [2.859, 7.511, 6.811], [8.083, 5.202, 15.765], [9.984, 9.557, 6.211], [7.401, 10.338, 12.798], [9.77, 0.587, 6.704], [8.954, 3.565, 22.591], [1.961, 8.816, 22.598], [7.205, 10.229, 23.076], [3.705, 1.17, 24.605], [5.694, 0.603, 19.271], [1.866, 0.616, 19.966], [1.876, 3.713, 20.444], [5.456, 2.317, 24.179], [8.832, 0.458, 19.387], [3.304, 0.361, 18.161], [3.71, 8.861, 24.556], [9.008, 2.05, 20.48], [9.832, 7.499, 20.003], [1.958, 6.094, 22.788], [7.207, 6.42, 24.6], [0.225, 10.107, 20.999], [7.206, 4.979, 23.074], [1.957, 3.566, 22.593], [10.336, 5.586, 17.936], [5.459, 3.563, 22.592], [3.706, 10.229, 23.079], [2.209, 4.185, 18.503], [8.956, 8.814, 22.594], [6.446, 7.159, 17.747], [0.208, 6.42, 24.602], [5.455, 0.842, 22.79], [7.207, 1.171, 24.6], [7.185, 2.134, 21.17], [0.73, 1.337, 16.436], [2.774, 2.086, 16.163], [8.955, 2.317, 24.176], [3.708, 3.612, 24.55], [7.178, 8.166, 19.336], [1.959, 7.565, 24.18], [1.957, 0.844, 22.79], [0.206, 1.172, 24.603], [3.708, 6.418, 24.601], [4.174, 7.509, 20.43], [7.879, 5.779, 18.295], [3.509, 4.962, 20.957], [0.206, 10.231, 23.078], [3.707, 4.979, 23.074], [3.102, 9.078, 17.505], [7.511, 2.658, 16.987], [5.46, 9.203, 20.121], [5.3, 1.797, 20.798], [7.211, 5.358, 20.924], [0.812, 1.158, 18.292], [5.383, 3.351, 19.454], [5.457, 7.566, 24.176], [1.957, 2.317, 24.178], [0.206, 8.862, 24.554], [8.904, 9.245, 20.379], [2.038, 9.704, 13.358], [10.394, 5.66, 14.672], [8.956, 0.841, 22.788], [5.334, 5.187, 20.121], [5.455, 8.814, 22.591], [8.836, 4.205, 17.278], [7.104, 9.897, 21.1], [5.457, 6.091, 22.786], [0.318, 5.04, 20.911], [7.204, 8.862, 24.55], [0.586, 2.193, 20.678], [7.207, 3.613, 24.552], [2.016, 9.126, 19.359], [0.204, 3.613, 24.549], [0.206, 4.981, 23.075], [8.957, 7.566, 24.179], [8.957, 6.093, 22.788], [9.274, 1.126, 15.732], [9.044, 5.686, 20.016], [2.304, 3.911, 14.448], [2.151, 7.392, 20.348], [7.35, 1.912, 11.013], [1.156, 5.023, 12.407], [5.597, 3.068, 12.499], [10.216, 7.133, 13.339], [1.595, 5.4, 17.069], [0.083, 7.155, 10.453], [5.939, 9.289, 14.215], [4.137, 7.421, 10.828], [0.111, 3.442, 16.221], [3.18, 2.18, 20.34], [6.899, 9.961, 10.242], [5.149, 5.874, 18.322], [2.327, 7.053, 18.13], [0.294, 3.782, 13.895], [3.907, 10.354, 20.989], [3.667, 1.405, 13.801], [2.326, 1.001, 12.332], [5.024, 1.864, 17.49], [4.984, 8.655, 18.048], [6.44, 5.176, 13.852], [9.011, 3.64, 19.266]]}, "run_times": ["melt and quench of 2 cells with the learned potential PET-MAD, 64 runs (167 atoms): 2,121 to 5,614 s each on 4 vCPUs (AMD EPYC, Intel Xeon).", "r²SCAN relaxation, 128 runs (167 atoms): 525 to 2,650 s each on 16 vCPUs (AMD EPYC, Intel Xeon).", "HSE06 single point, 4 runs (167 atoms): 605 to 1,013 s each on 16 vCPUs (AMD EPYC)."]}